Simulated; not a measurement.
{"formula": "Y2Pd5Ga3", "space_group": "Cmc2_1", "property": "plasma frequency and Fermi velocity", "method": {"name": "r²SCAN", "program": "The DFT code and BoltzTraP2 26.3.1", "known_error": "In our tests on 28 metals, its plasma frequencies missed the measured ones by 13% in the median and were mostly too high, most of all in the magnets Fe and FeSn, at 1.7 and 2.6 times the measured."}, "notes": ["BoltzTraP2 interpolated the bands from 307 irreducible k-points. The sums over the Fermi surface are at 300 K, without spin–orbit coupling. The plasma frequency is Drude's, unscreened. All electrons are taken to have one mean free path λ, which isn't calculated. Correlations that make electrons heavier are left out."], "values": {"plasma_frequency_eV": 3.12, "rms_fermi_velocity_1e5_m_per_s": 3.96, "resistivity_times_mean_free_path_1e-16_ohm_m2": 22.9, "lowest_plasma_frequency_eV": 1.95, "highest_plasma_frequency_eV": 4.27, "resistivity_times_mean_free_path_along_best_axis_1e-16_ohm_m2": 12.3, "resistivity_times_mean_free_path_along_worst_axis_1e-16_ohm_m2": 54.9}, "structure": {"cell": {"a": 4.154, "b": 24.827, "c": 6.746}, "sites": [["Y", "4a", 0, 0.0263, 0], ["Y", "4a", 0, 0.3243, 0.0467], ["Pd", "4a", 0, 0.0975, 0.6244], ["Pd", "4a", 0, 0.1964, 0.87], ["Pd", "4a", 0, 0.2268, 0.2944], ["Pd", "4a", 0, 0.3814, 0.4574], ["Pd", "4a", 0, 0.4417, 0.8176], ["Ga", "4a", 0, 0.1265, 0.2273], ["Ga", "4a", 0, 0.2829, 0.5961], ["Ga", "4a", 0, 0.4563, 0.1904]], "relaxed_in": "r²SCAN", "starting_structure": "a calculated one from the Alexandria database"}, "ground_state": {"method": "r²SCAN", "program": "dft", "energy_above_hull_meV_per_atom": 37, "magnetic_order": "none"}, "notes_on_the_results": {"notes": ["The plasma frequency is 4.27 eV along a, 2.67 along c and 1.95 along b, with a root mean square of 3.12. On their own k-mesh, these sums have 0.41 states per eV and atom at the Fermi level.", "The resistivity times λ is 12.3 × 10⁻¹⁶ Ω m² along a, 31.6 along c and 54.9 along b, with a harmonic mean of 22.9."]}, "run_times": {"this_property": ["r²SCAN single point with band energies, 5 runs (20 atoms, 120 k-points): from 39 s (bands at 125 k-points) to 2.4 min (bands at 320 k-points) on 16 vCPUs (Intel Xeon), summing to 7.0 min.", "BoltzTraP2, band interpolation and Boltzmann transport, 3 runs (20 atoms, 10 bands): from 3 s (62 irreducible k-points) to 9 s (307 irreducible k-points) on 4 vCPUs (Intel Xeon), summing to 16 s.", "Together these used 1.9 vCPU-hours."]}}